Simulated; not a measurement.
{"formula": "Ag2Mn3V3O12", "space_group": "C2/c", "property": "surface energy and work function", "of": {"face": "(0 0 1)", "terminations": ["Ag, with O at 0.11 Å beneath it as cut", "O, with O at 0.53 Å and MnVO at 0.65 Å beneath it as cut"]}, "method": {"name": "r²SCAN on a slab", "program": "dft", "known_error": "In our r²SCAN tests on four faces of Fe and Ni, work functions were 0.25 to 1.0 eV too low, and Fe's mean surface energy matched measurement; other magnets' are untested."}, "notes": ["The slab was started in the crystal's magnetic order, and no other was tried at the face.", "The surface stress is rough: in our test on one face of a metal, it went from 0.8 to 1.9 N/m with the mesh and the thickness.", "The moments are sizes, for each element's outermost atoms, however deep those lie. Each is within a sphere whose radius is about 0.4 of its atom's shortest bond, so a change in that bond at the face changes the value by that alone.", "The cut breaks 7.8 Mn–O (2.00 to 2.15 Å), 6.5 Ag–O (2.42 to 2.54 Å) and 2.6 V–O (1.74 Å) bonds per nm², for the two new faces together.", "The slab's two sides differ, so its energy and stress are their means, and any pair of numbers is in the order of the terminations.", "In r²SCAN+U (U = 1.7 eV on Mn and 1 eV on V) the crystal has a gap of 0.32 eV. Here it's relaxed and cut without the U, which our slabs keep only for closed shells, or for magnets with a clear gap. The slab's d or f electrons may still have settled in other orbitals than the crystal's, which isn't checked directly.", "The slab's atoms weren't shaken in DFT, so any distortion that orders the orbitals at the face may have been missed. In our tests with a U on six faces whose ions have a choice of orbitals, shaking lowered two surface energies, by 12 and 23%.", "The slab is bare and stoichiometric. A learned potential (PET-OMat) chose its cut and starting positions, from which r²SCAN relaxed it, with its middle held. A reconstruction may have been missed, and no other thickness was tried.", "The remaining notes are on the crystal's structure and ground state.", "r²SCAN can choose the wrong magnetic order, or give one to a crystal that really has none."], "caution": "Some of these results are doubtful; see the notes after them.", "values": {"mean_surface_energy_J_per_m2": 0.83, "work_function_eV": [4.59, 5.14], "mean_tensile_surface_stress_averaged_over_directions_N_per_m": 1.3, "outer_atoms_move_out_from_slab_middle_A": [{"Ag": -0.85}, {"O": -0.28}], "moment_within_spheres_of_topmost_atoms_μB": [{"Mn": 3.9}, {"Mn": 3.87}], "their_moment_within_spheres_in_the_crystal_μB": [{"Mn": 3.63}, {"Mn": 3.63}]}, "structure": {"cell": {"a": 11.782, "b": 13.063, "c": 6.821, "beta": 111.79}, "sites": [["Ag", "4a", 0, 0, 0], ["Ag", "4e", 0, 0.495, 0.25], ["Mn", "4e", 0, 0.7691, 0.25], ["Mn", "8f", 0.2096, 0.3384, 0.6198], ["V", "4e", 0, 0.2079, 0.25], ["V", "8f", 0.2281, 0.3881, 0.1201], ["O", "8f", 0.0412, 0.2801, 0.4825], ["O", "8f", 0.1155, 0.1274, 0.252], ["O", "8f", 0.1204, 0.101, 0.825], ["O", "8f", 0.159, 0.4934, 0.6014], ["O", "8f", 0.1604, 0.3257, 0.8791], ["O", "8f", 0.2161, 0.3182, 0.3286]], "relaxed_in": "r²SCAN", "starting_structure": "a calculated one from the Materials Project", "slab": {"atoms": 80, "thickness_A": 12.7, "surface_cell": {"a": 8.8, "b": 8.8, "gamma": 95.9}}}, "ground_state": {"method": "r²SCAN", "program": "dft", "energy_above_hull_meV_per_atom": 36, "magnetic_order": "ferromagnetic"}, "notes_on_the_results": {"notes": ["Relaxing moves O atoms by up to 1.3 Å, so the values are of a face that has rearranged, and may no longer end as it was cut.", "The slab has a gap of 0.13 eV, at whose middle the Fermi level is taken.", "The remaining notes are on the crystal's structure and ground state.", "Without a U, the gap in r²SCAN of a compound with moments on an open d shell can be several times too narrow."]}, "run_times": {"this_property": ["The learned potential PET-OMat, first guess at the structure, which DFT may not use (40 atoms): 12 s on 4 vCPUs (AMD EPYC).", "The learned potential PET-OMat, screening and relaxations of candidate slabs, 4 runs: from 3.7 min (at most 96 atoms, 1 face) to 13 min (at most 144 atoms, 6 faces) on 16 vCPUs (AMD EPYC), summing to 26 min.", "r²SCAN relaxation in a fixed cell, 5 runs (80 atoms, spin-polarised, cell with vacuum): from 5.1 min (24 k-points, 8 steps) to 15 min (25 k-points, 10 steps) on 16 vCPUs (AMD EPYC), summing to 55 min.", "r²SCAN single point, 8 runs (spin-polarised): from 3.5 min (40 atoms, 400 k-points) to 11 min (80 atoms, 49 k-points, cell with vacuum) on 16 vCPUs (AMD EPYC), summing to 52 min.", "r²SCAN single point with band energies (80 atoms, 49 k-points, bands at 20 k-points, spin-polarised, cell with vacuum): 9.1 min on 16 vCPUs (AMD EPYC).", "Together these used 38 vCPU-hours.", "These runs were for 5 cuts of its faces together."]}}